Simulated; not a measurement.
{"formula": "SrPbSiS4", "space_group": "P2_1/m", "property": "band gap", "method": {"name": "HSE06, without phonons or spin–orbit coupling, but for the values that name the coupling", "program": "dft", "known_error": "In our tests on 56 compounds of Tl, Pb or Bi, HSE06 without spin–orbit coupling missed the measured gap by 0.5 eV on average, and was usually too wide."}, "notes": ["HSE06's band edges were sought on its k-mesh, at points where the ground state's bands lie at or near their edges, and where its own levels pointed to a narrower gap. So a place that symmetry doesn't fix is usually taken from those bands, and is only rough.", "The change that spin–orbit coupling makes to the gap is from HSE06 made self-consistent with it.", "In our tests on 16 gaps under 4 eV, HSE06 with the coupling was 0.2 eV narrower than measured on average, and it can be 1 eV narrower in an ionic crystal.", "Coordinates of k are in the reciprocal axes of the conventional cell."], "values": {"band_gap_eV": 3.3, "gap_type": "indirect", "valence_top_at": "near k = (0.16, 0.3, −0.53)", "conduction_bottom_at": "zone-boundary point k = (0.5, 0, −0.5)", "least_direct_gap_eV": 3.46, "least_direct_gap_at": "zone-boundary point k = (0.5, 0, −0.5)", "band_gap_with_spin_orbit_eV": 2.93, "least_direct_gap_with_spin_orbit_eV": 3.09}, "structure": {"cell": {"a": 6.56, "b": 6.599, "c": 8.217, "beta": 108.64}, "sites": [["Sr", "2e", 0.2201, 0.25, 0.4287], ["Pb", "2e", 0.2752, 0.25, 0.9567], ["Si", "2e", 0.716, 0.25, 0.7953], ["S", "2e", 0.8937, 0.25, 0.0621], ["S", "2e", 0.9172, 0.25, 0.6365], ["S", "4f", 0.4932, 0.4984, 0.266]], "relaxed_in": "r²SCAN+rVV10", "starting_structure": "a calculated one, made by putting other elements into a structure from the Materials Project or the Crystallography Open Database and relaxing it with the learned potential PET-OMat"}, "ground_state": {"method": "r²SCAN+rVV10", "program": "dft", "energy_above_hull_meV_per_atom": 4, "band_gap_eV": 2.88, "band_gap_with_spin_orbit_eV": 2.5, "magnetic_order": "none"}, "run_times": {"this_property": ["HSE06 single point with band energies, 2 runs (14 atoms): 23 s (18 k-points, bands at 4 k-points) and 27 s (30 k-points, bands at 9 k-points) on 16 vCPUs (Intel Xeon).", "HSE06+SOC single point with band energies (14 atoms, 18 k-points, bands at 4 k-points): 2.1 min on 16 vCPUs (Intel Xeon).", "Together these used 48 vCPU-minutes."]}}